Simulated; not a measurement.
{"formula": "Sr2V2O7", "space_group": "C2/m", "property": "point defect", "of": {"defect": "W on V's site"}, "method": {"name": "r²SCAN supercell at one k-point, searched from several starting structures in PBEsol, relaxed in VASP, given its energies by single points in our DFT code, corrected for its size, and set against HSE06's band edges", "program": "VASP 6.6.1 for the supercells' structures, with our DFT code for their energies, our DFT code for the band edges and the permittivity, our DFT code for the search for higher spins, and pydefect 0.10.1 for the correction", "known_error": "Twenty donors' levels were 0.15 eV from measured ones on average, but the seven deeper than 0.1 eV were 0.4 off and the worst 1.4; formation energies were 0.5 eV off for Schottky and Frenkel pairs, nearly all in halides, and a like calculation of neutral oxygen vacancies was 0.8 eV off. All those tests but the oxygen vacancies' had VASP's energies for the supercells, and not our DFT code's. For those energies the cells weren't relaxed again in our DFT code, which would usually change the energies only slightly. A capture's relaxation and emission peak are more sensitive to that."}, "notes": ["Charges from +1 to −1 were calculated, in a supercell of 55 atoms whose images lie 9.7 Å apart. There, at one mean-value k-point, away from Γ, VASP relaxed eleven defect structures with PBEsol, and then, with r²SCAN, the best at each charge that the defect held. A relaxation stops, often at its first step in the second functional, once it is predicted to gain under 4 meV more in the first or 8 meV in the second, and that gain is counted. One that runs out of steps may have up to 50 meV left. The size correction (after Kumagai and Oba) uses a static permittivity of 7.9 to 9.2 by axis.", "Only the nearest neighbours are listed, so longer bonds may be left out. In such a compound of V, HSE06's gap may be too wide as well as too narrow, and the levels' depths err with it. The edges' error also passes into the formation energies of charged states, and of those with a shallow or localised carrier.", "Spin–orbit coupling is left out, though it is strong in the 5d shell of W, so any level or spin that involves that shell is less sure.", "The remaining notes are on the crystal's structure and ground state.", "In our tests on thirteen oxides of pentavalent V, the gap in r²SCAN was from 13% narrower than the measured one to 30% wider, and more often wider."], "caution": "Some of these results are doubtful; see the notes after them.", "structure": {"cell": {"a": 7.604, "b": 9.711, "c": 4.994, "beta": 101.29}, "sites": [["Sr", "4g", 0, 0.3012, 0], ["V", "4i", 0.2186, 0, 0.4168], ["O", "2c", 0, 0, 0.5], ["O", "4i", 0.3717, 0, 0.7096], ["O", "8j", 0.2408, 0.143, 0.2331]], "relaxed_in": "r²SCAN", "starting_structure": "a calculated one from the Alexandria database"}, "values": {"host_band_gap_eV": 4.89, "stable_charges": null, "transition_levels": [{"charges": "+1/0", "above_valence_band_eV": 3.97, "below_conduction_band_eV": 0.92}], "formation_energy_with_fermi_level_at_valence_band_top_eV": {"+1": -1.77, "0": 2.2}, "formation_energy_with_fermi_level_in_mid_gap_eV": 0.68, "growth_for_these_energies": {"favours_the_defect": "most", "chemical_potentials_from_elements_at_0_K_eV": {"W": -5.34, "V": -5.28}, "in_equilibrium_with": ["solid Sr₃V₂O₈ from the Materials Project", "solid Sr₂V₃O₉ from the Materials Project", "solid SrWO₄ from the Materials Project"]}, "unpaired_electrons": {"+1": 0, "0": 1}, "capture_of_a_carrier": {"charge_before": 0, "captures": "hole", "zero_phonon_line_eV": 3.97, "relaxation_energy_eV": 1.09, "mean_phonon_energy_meV": 76, "huang_rhys_factor": null, "classical_barrier_to_nonradiative_capture_eV": null, "emission_peak_if_radiative_eV": 2.88, "emission_width_at_300_K_eV": 0.72}}, "ground_state": {"method": "r²SCAN", "program": "our DFT code", "energy_above_hull_meV_per_atom": 26, "magnetic_order": "none"}, "notes_on_the_results": {"notes": ["Aligned by the mean electrostatic potential, HSE06's valence-band top lies 0.70 eV below r²SCAN's, and its conduction-band bottom 0.53 eV above r²SCAN's, whose gap is 3.66 eV with the supercell's settings. Unless it is said below, a deep level stays put while those edges move, so its depth changes by that edge's shift.", "The formation energies and levels are from single points in our DFT code with r²SCAN, at the same k-point, on the structures that VASP relaxed: the perfect cell's and the defect's at charges of +1, 0 and −1. The elements' energies are our DFT code's too, as the chemical potentials are. The structures, the spins, the orbitals that decide which states count and the relaxation that follows a capture are VASP's. So are r²SCAN's own gap and band edges above, and the energy by which the perfect crystal traps a carrier, which therefore compares only roughly with the energies here.", "It isn't known whether the defect can turn negative.", "At a charge of +1, it has 4 O at 1.76 to 1.82 Å, where V had 4 O at 1.68 to 1.79 Å. At a charge of 0, with one unpaired electron and 78% of the atoms' spin on one V, it has 5 O at 1.78 to 2.13 Å, where V had 4 O at 1.68 to 1.79 Å, and lies 0.4 Å off the site, and one O atom has moved 0.8 Å towards the defect's site.", "Where a closed shell's last filled and first empty orbitals lay close in energy and were at least partly localised, our DFT code relaxed it in r²SCAN both without spin and as a triplet. For the charge of −1, where they lay 0.04 eV apart, the triplet was then relaxed in VASP too, and there it lies 0.87 eV lower than the closed shell once the spread carriers have moved with the band edges (0.34 eV lower before), and so takes its place. No state with opposed spins and no net moment was sought.", "At a charge of 0 the defect can capture a hole from the valence-band top, which frees 3.97 eV. The atoms then move, by 5.7 amu^½ Å in mass-weighted distance, and give 1.09 eV to phonons, so the emission peaks at 2.88 eV. Of that relaxation, 0.26 eV is the correction for the cell's size, mostly for the ions' polarisation beyond it. The motion and its forces are only those within the cell. By the forces that set off that motion, the phonons' mean energy is 76 meV. That makes the band 0.68 eV wide at half its height in the cold, and 0.72 eV at 300 K. The classical barrier to capture and the Huang–Rhys factor are too sensitive to the small forces that were left on the initial structure to be given. Any error in HSE06's gap passes into these energies. Stiff modes rule the phonons' mean energy, and far softer ones the atoms' motion, so a Huang–Rhys factor made from that energy couldn't be trusted. This isn't the light of a transition within W's own d or f shells, which wasn't calculated. The hole is taken from its band's edge, though by this method it first traps itself in this crystal, by 0.58 eV, which would lower the zero-phonon line by as much. In our tests in GaN, this method's emission peaks were 0.15 to 0.9 eV too low.", "Where W has a partly filled d or f shell, its levels are less sure, since r²SCAN misplaces such a shell. At a charge of −1 the extra electrons spread widely from each of the search's usual starting structures that settled in PBEsol, whose conduction band lies too low. A DX centre isn't ruled out.", "This method gives each carrier all of its band edge's move from r²SCAN to HSE06, or none of it, though a carrier may really take a part. Carriers in a wide orbital are given all of it, which raises the calculated state by 0.5 eV at a charge of −1, and may be too much. So the energy at a charge of −1 turns on that, and isn't settled. That leaves the list of stable charges unsettled.", "These numbers aren't settled, and are only for information. The charges that came out stable are +1 and 0. With the Fermi level at the valence-band top, the formation energy came out at 7.19 eV at a charge of −1.", "O₂ is taken as no richer than at 1000 K and 1 bar, and all else is at 0 K. With the Fermi level less than 1.77 eV above the valence-band top its energy is below zero, so it would form until it had pushed the Fermi level back.", "The remaining notes are on the crystal's structure and ground state.", "The crystal lies 26 meV per atom above another structure of this formula, in space group P4_1."]}, "run_times": {"this_property": ["Our DFT code, r²SCAN single point (11 atoms, 48 k-points): 9 s on 4 vCPUs (AMD EPYC).", "Our DFT code, HSE06 single point with band energies (11 atoms, 36 k-points, bands at 4 k-points): 41 s on 16 vCPUs (AMD EPYC).", "Our DFT code, r²SCAN single point with band energies (11 atoms, 135 k-points, bands at 4 k-points): 10 s on 4 vCPUs (AMD EPYC).", "Our DFT code, r²SCAN DFPT Γ-point phonons, permittivity and Born charges with their ground state (11 atoms, 48 k-points, further k-points of its own for the field's response): 23 s on 16 vCPUs (AMD EPYC).", "pydefect, finite-size charge corrections, 14 runs: 2 to 4 s each on 4 vCPUs, summing to 31 s.", "Our DFT code, r²SCAN relaxation of a supercell's atoms, to compare its spins, 2 runs (55 atoms, 1 k-point): 1.8 min (3 steps) and 5.7 min (spin-polarised, 4 steps) on 4 vCPUs (Intel Xeon).", "Our DFT code, r²SCAN single point, 4 runs (55 atoms, 1 k-point): from 14 s (charged cell) to 67 s on 4 vCPUs (Intel Xeon), summing to 2.5 min.", "Its runs, timed or not, include those on the perfect crystal, and any on an element, but not those behind its hull of competing phases."]}}